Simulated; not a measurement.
{"material": "amorphous SiO₂/largely crystalline HfO₂ with an oxide layer of Ta", "family": "dipole layers between amorphous silica and largely crystalline hafnia", "design": {"dopant": "Ta", "codopant": null, "share": 50}, "added_cations_1e14_per_cm2": {"Ta": 7.26}, "method": "Learned potentials made this structure. NEP89 quenched the two films, and PET-MAD relaxed them, and then, with every mass set to 25 u, melted the middle of the stack at 5000 K, held it at 3200 K for 4.5 ps, cooled it to 1400 K in 9 ps and then to 100 K, and relaxed it. r²SCAN at 500 eV (PAW, Γ point, dipole correction) then relaxed it for up to 12 steps, towards 0.12 eV/Å. Atoms tagged 0 stayed where the potentials put them, and those tagged 2 moved as one body. The undoped stacks' and crystalline oxides' values were calculated beforehand in the DFT code, with the same PAW files. A threshold shift is the vacuum step of a blank, which is the same stack with a layer of HfO₂, less this stack's.", "check_against_measurements": "This method missed its check: for six elements, differences between mean shifts were 0.32 V off, where 0.25 was allowed and predicting no change gives 0.44. That supports a large change's direction, and not its size. The other quantities are unchecked.", "limits": "There is no silicon channel, gate metal or fixed charge, and the layer was put at the interface by hand. The potentials have no explicit long-range electrostatics. PET-MAD's energies favour large dipoles more than r²SCAN's do, so it probably exaggerates differences between layers. The slab's free faces can set its gap. The melt's height is fixed by an assumed volume for each oxide, which the added thickness mostly repeats.", "note": "This is one small glass. Its step scatters from glass to glass by 0.6 to 1.2 V, depending on the layer, so only the mean of many is a prediction. A state's shares are as the DFT code divides it among the atoms, and another division would give other shares.", "zero_of_the_shifts": "The blank only adds HfO₂ to HfO₂, which should shift nothing, yet its vacuum step lies 0.26 ± 0.05 V from that of the stack with no layer, for an unknown cause. So the zero of these shifts is unsure by about that much, and those from the blank were mostly more negative than the measured ones. This layer's mean shift is negative from the blank and positive from the stack with no layer, so the calculation doesn't show which way it moves a threshold.", "threshold_shift_of_all_cells_V": {"mean": -0.119, "standard_error": 0.067, "cells": 127, "mean_from_the_stack_with_no_layer": 0.142}, "r2SCAN": {"vacuum_step_hafnia_less_silica_eV": -1.55, "slab_gap_eV": 3.68, "highest_filled_state_shares": {"O": 0.94, "Si": 0.0, "Hf": 0.05, "Ta": 0.01}, "lowest_empty_state_shares": {"O": 0.35, "Si": 0.01, "Hf": 0.06, "Ta": 0.59}, "threshold_shift_V": 1.003, "largest_force_left_eV_per_angstrom": 0.096, "dopants": {"Ta": {"effective_coordination_number": 4.84, "oxygen_bond_angstrom": 1.923, "share_of_its_oxygens_on_Si": 0.3, "share_of_its_oxygens_on_Hf": 0.48}}, "Si_O_Si_bridges": 43, "oxygens_on_one_Si": 10, "O_O_bonds": 0}, "structure_from_the_learned_potentials": {"cell_angstrom": [10.5, 10.5, 30.0], "elements": "O O Si Si O O O O O Si O O O Si Si Si O O Si O Si O O Si O Si O Si O O O O O O O Si Si O Si O Si Si Si O O O Si Si O Si O O O O Si O O Si O O O O O O Si O O O O O Si O Hf O O O O Hf Hf Hf O O O O O Hf O Hf O Hf O O O O Hf Hf O O Hf O O O Hf Hf Hf O O O O Hf O O Hf O O Hf Hf O O O O O O O O Hf O Hf O O O O Hf O O O Hf Hf O Hf O O Hf O Ta O O O Ta O O O O O Ta Ta O O O O O O O O O Ta O Ta Ta O Ta O", "tags": "0101110001010011111010110011101101100000001000010100000110111011010100112212122211112121211122221212111212221122211211221221111211121221222112121111111111111111111111111111", "positions_angstrom": [[4.548, 9.423, 6.361], [9.933, 3.512, 9.332], [1.286, 8.733, 8.97], [0.643, 0.912, 9.993], [6.111, 3.889, 12.648], [3.827, 1.133, 11.094], [8.358, 1.677, 8.531], [8.595, 7.397, 7.824], [8.01, 4.345, 7.636], [5.101, 6.542, 10.173], [7.079, 8.586, 5.871], [9.8, 2.404, 13.043], [4.397, 6.359, 8.748], [4.321, 5.8, 7.251], [6.15, 8.958, 11.395], [4.211, 0.532, 12.555], [8.983, 8.162, 10.457], [8.575, 4.434, 14.137], [9.624, 4.436, 10.6], [0.946, 1.65, 8.513], [9.387, 7.19, 9.245], [2.76, 8.645, 8.282], [5.945, 1.461, 9.742], [5.359, 4.577, 11.391], [8.089, 6.135, 5.645], [7.242, 4.876, 6.292], [0.612, 7.412, 14.702], [4.444, 2.05, 9.88], [5.088, 9.699, 12.334], [6.336, 0.711, 5.389], [5.381, 8.118, 10.256], [4.329, 5.891, 11.499], [6.229, 2.314, 7.429], [5.338, 3.446, 16.445], [1.824, 3.0, 13.511], [0.662, 1.818, 6.902], [0.393, 9.435, 6.295], [3.767, 2.085, 8.363], [6.037, 2.273, 5.831], [2.039, 2.406, 6.326], [8.977, 3.139, 8.1], [6.831, 1.205, 8.429], [2.898, 0.106, 15.038], [0.237, 0.528, 5.996], [6.647, 10.227, 7.808], [4.456, 2.57, 5.69], [3.451, 2.866, 6.946], [8.46, 0.17, 11.496], [1.895, 8.942, 5.854], [0.691, 2.861, 12.354], [9.952, 2.892, 6.817], [6.951, 3.549, 5.319], [3.434, 4.455, 7.228], [9.718, 8.455, 5.702], [8.378, 7.651, 6.237], [4.499, 3.522, 10.51], [1.215, 1.898, 11.152], [3.227, 8.516, 6.708], [2.874, 0.133, 13.417], [0.359, 4.34, 11.656], [3.313, 1.617, 15.587], [3.613, 6.975, 6.381], [6.325, 5.442, 10.335], [7.215, 9.961, 10.696], [6.135, 9.835, 6.311], [9.142, 5.778, 9.92], [0.512, 7.299, 9.147], [9.065, 9.554, 12.545], [0.296, 9.447, 7.908], [5.799, 5.492, 6.685], [8.652, 8.047, 12.054], [1.339, 9.905, 10.107], [1.425, 0.203, 23.151], [5.26, 8.957, 22.672], [2.491, 3.784, 17.295], [0.057, 0.207, 24.624], [9.172, 7.267, 21.06], [9.262, 1.952, 24.251], [1.424, 7.203, 23.15], [9.262, 8.951, 24.254], [3.698, 7.387, 20.387], [8.616, 8.854, 19.118], [3.867, 0.119, 20.806], [2.007, 7.183, 17.297], [5.305, 7.206, 24.63], [8.302, 7.439, 17.674], [8.117, 0.202, 24.679], [4.978, 5.51, 20.501], [2.537, 1.953, 22.867], [9.985, 5.572, 20.582], [3.622, 1.899, 19.064], [8.652, 0.8, 17.475], [0.058, 7.206, 24.624], [8.117, 3.703, 24.678], [4.009, 8.951, 24.255], [6.674, 7.203, 23.156], [6.166, 7.182, 20.998], [0.01, 5.459, 22.666], [2.44, 0.214, 19.407], [7.785, 1.953, 22.868], [8.491, 5.818, 18.96], [1.154, 8.896, 19.175], [7.469, 3.985, 19.092], [1.424, 3.703, 23.15], [5.074, 8.924, 20.592], [8.116, 7.202, 24.681], [5.305, 0.205, 24.628], [7.786, 5.454, 22.867], [6.425, 0.173, 20.994], [5.09, 1.969, 20.531], [7.788, 8.952, 22.868], [5.306, 3.705, 24.63], [4.009, 5.452, 24.256], [1.133, 3.666, 21.015], [1.086, 1.87, 19.051], [4.01, 1.952, 24.257], [7.562, 0.136, 19.131], [4.629, 7.055, 16.93], [0.01, 8.957, 22.667], [5.259, 5.458, 22.672], [0.909, 5.56, 19.138], [0.057, 3.704, 24.622], [2.864, 3.704, 24.678], [7.042, 7.903, 12.266], [0.244, 2.366, 15.942], [10.345, 1.992, 20.618], [6.405, 3.864, 20.963], [6.674, 0.202, 23.156], [6.627, 2.025, 19.13], [5.698, 0.452, 16.618], [9.107, 3.615, 20.325], [2.865, 0.202, 24.678], [4.202, 5.06, 17.02], [0.01, 1.958, 22.665], [2.538, 8.953, 22.864], [9.104, 0.398, 20.455], [9.261, 5.453, 24.252], [6.673, 3.703, 23.156], [5.258, 1.958, 22.672], [2.372, 3.574, 19.342], [8.706, 6.42, 15.947], [2.864, 7.203, 24.677], [10.1, 8.949, 20.583], [2.537, 5.453, 22.866], [2.106, 7.097, 19.278], [3.349, 4.748, 15.195], [8.321, 3.843, 11.338], [7.628, 1.293, 12.309], [5.02, 8.887, 17.059], [3.568, 9.324, 18.363], [1.491, 10.129, 15.701], [5.815, 5.069, 18.663], [1.127, 0.206, 21.04], [3.893, 3.713, 20.739], [1.021, 8.339, 16.193], [5.436, 1.851, 15.49], [5.061, 1.461, 13.628], [5.989, 9.345, 18.852], [0.606, 4.855, 15.171], [6.849, 8.373, 16.746], [9.346, 6.837, 12.845], [3.387, 5.465, 18.965], [3.924, 9.429, 15.547], [9.6, 0.672, 10.483], [9.916, 8.449, 16.989], [1.922, 3.539, 15.363], [1.15, 7.178, 20.995], [8.936, 2.168, 16.286], [9.673, 5.913, 14.504], [7.435, 2.117, 14.978], [7.883, 3.045, 12.958], [8.429, 3.549, 17.339]]}, "structure_after_r2SCAN": {"cell_angstrom": [10.5, 10.5, 30.0], "elements": "O O Si Si O O O O O Si O O O Si Si Si O O Si O Si O O Si O Si O Si O O O O O O O Si Si O Si O Si Si Si O O O Si Si O Si O O O O Si O O Si O O O O O O Si O O O O O Si O Hf O O O O Hf Hf Hf O O O O O Hf O Hf O Hf O O O O Hf Hf O O Hf O O O Hf Hf Hf O O O O Hf O O Hf O O Hf Hf O O O O O O O O Hf O Hf O O O O Hf O O O Hf Hf O Hf O O Hf O Ta O O O Ta O O O O O Ta Ta O O O O O O O O O Ta O Ta Ta O Ta O", "tags": "0101110001010011111010110011101101100000001000010100000110111011010100112212122211112121211122221212111212221122211211221221111211121221222112121111111111111111111111111111", "positions_angstrom": [[4.548, 9.423, 6.361], [9.918, 3.491, 9.342], [1.286, 8.733, 8.97], [0.643, 0.917, 9.987], [6.166, 4.031, 12.648], [3.802, 1.304, 11.044], [8.358, 1.677, 8.531], [8.595, 7.397, 7.824], [8.01, 4.345, 7.636], [5.08, 6.644, 10.163], [7.079, 8.586, 5.871], [9.826, 2.487, 13.008], [4.397, 6.359, 8.748], [4.321, 5.8, 7.251], [6.055, 9.078, 11.379], [4.17, 0.723, 12.502], [8.897, 8.176, 10.406], [8.692, 4.391, 14.335], [9.639, 4.477, 10.562], [0.946, 1.65, 8.513], [9.385, 7.208, 9.224], [2.76, 8.645, 8.282], [5.955, 1.471, 9.739], [5.442, 4.697, 11.361], [8.089, 6.135, 5.645], [7.242, 4.876, 6.292], [0.336, 7.78, 14.452], [4.491, 2.143, 9.839], [5.014, 9.86, 12.31], [6.336, 0.711, 5.389], [5.278, 8.238, 10.242], [4.339, 5.946, 11.478], [6.229, 2.314, 7.429], [5.29, 3.802, 16.317], [1.852, 3.144, 13.404], [0.662, 1.818, 6.902], [0.393, 9.435, 6.295], [3.767, 2.085, 8.363], [6.037, 2.273, 5.831], [2.039, 2.406, 6.326], [8.977, 3.139, 8.1], [6.831, 1.205, 8.429], [2.743, 0.534, 14.896], [0.237, 0.528, 5.996], [6.647, 10.227, 7.808], [4.456, 2.57, 5.69], [3.451, 2.866, 6.946], [8.449, 0.212, 11.502], [1.895, 8.942, 5.854], [0.708, 2.939, 12.286], [9.952, 2.892, 6.817], [6.951, 3.549, 5.319], [3.434, 4.455, 7.228], [9.718, 8.455, 5.702], [8.378, 7.651, 6.237], [4.674, 3.625, 10.416], [1.206, 1.927, 11.124], [3.227, 8.516, 6.708], [2.777, 0.412, 13.287], [0.396, 4.405, 11.578], [3.209, 2.011, 15.479], [3.613, 6.975, 6.381], [6.379, 5.636, 10.348], [7.185, 10.033, 10.71], [6.135, 9.835, 6.311], [9.153, 5.785, 9.849], [0.512, 7.299, 9.147], [9.009, 9.548, 12.524], [0.296, 9.447, 7.908], [5.799, 5.492, 6.685], [8.524, 8.078, 11.986], [1.336, 9.91, 10.106], [1.091, 0.775, 22.886], [4.926, 9.529, 22.406], [2.413, 4.267, 17.096], [-0.278, 0.778, 24.358], [8.893, 7.852, 20.772], [8.928, 2.524, 23.986], [1.09, 7.775, 22.884], [8.928, 9.523, 23.988], [3.399, 7.885, 20.224], [8.458, 9.42, 18.767], [3.557, 0.683, 20.612], [1.713, 7.78, 17.057], [4.971, 7.778, 24.364], [8.091, 7.941, 17.414], [7.782, 0.774, 24.414], [4.708, 6.075, 20.256], [2.202, 2.525, 22.602], [9.714, 6.151, 20.313], [3.383, 2.431, 18.836], [8.503, 1.407, 17.26], [-0.277, 7.777, 24.359], [7.782, 4.275, 24.413], [3.675, 9.523, 23.989], [6.339, 7.775, 22.89], [5.866, 7.738, 20.749], [-0.325, 6.03, 22.401], [2.179, 0.76, 19.199], [7.45, 2.525, 22.602], [8.244, 6.359, 18.736], [0.921, 9.469, 18.914], [7.239, 4.499, 18.862], [1.09, 4.275, 22.885], [4.764, 9.48, 20.298], [7.782, 7.774, 24.415], [4.971, 0.776, 24.363], [7.451, 6.026, 22.601], [6.106, 0.716, 20.679], [4.835, 2.52, 20.272], [7.453, 9.524, 22.602], [4.971, 4.276, 24.365], [3.674, 6.024, 23.991], [0.833, 4.236, 20.765], [0.847, 2.438, 18.829], [3.675, 2.523, 23.991], [7.308, 0.671, 18.8], [4.367, 7.483, 16.766], [-0.324, 9.529, 22.402], [4.924, 6.029, 22.407], [0.678, 6.099, 18.879], [-0.278, 4.276, 24.357], [2.53, 4.276, 24.413], [6.917, 8.003, 12.25], [0.243, 2.875, 15.876], [10.054, 2.554, 20.353], [6.115, 4.412, 20.711], [6.34, 0.774, 22.891], [6.4, 2.572, 18.888], [5.611, 0.851, 16.637], [8.825, 4.18, 20.125], [2.53, 0.774, 24.413], [4.111, 5.467, 16.832], [-0.325, 2.53, 22.4], [2.204, 9.525, 22.598], [8.8, 0.97, 20.158], [8.927, 6.024, 23.987], [6.339, 4.275, 22.89], [4.924, 2.53, 22.407], [2.118, 4.137, 19.135], [8.67, 6.704, 15.861], [2.529, 7.774, 24.412], [9.835, 9.522, 20.293], [2.203, 6.025, 22.6], [1.869, 7.643, 19.03], [3.4, 5.043, 14.967], [8.345, 3.96, 11.363], [7.663, 1.377, 12.316], [4.859, 9.275, 16.91], [3.456, 9.759, 18.344], [1.287, 10.609, 15.454], [5.592, 5.586, 18.417], [0.82, 0.775, 20.779], [3.609, 4.272, 20.506], [0.721, 8.829, 15.881], [5.367, 2.186, 15.414], [4.999, 1.652, 13.574], [5.896, 9.656, 18.63], [0.708, 5.252, 14.879], [6.619, 8.731, 16.402], [9.136, 6.774, 12.707], [3.153, 6.02, 18.716], [3.757, 9.896, 15.468], [9.6, 0.676, 10.489], [9.594, 9.025, 16.593], [1.95, 3.87, 15.184], [0.847, 7.749, 20.715], [8.896, 2.782, 16.086], [9.617, 6.121, 14.43], [7.302, 2.355, 14.885], [7.918, 3.126, 12.965], [8.348, 4.1, 17.193]]}, "run_times": ["melt and quench of 2 cells with the learned potential PET-MAD, 64 runs (172 atoms): 2,169 to 5,211 s each on 4 vCPUs (AMD EPYC, Intel Xeon).", "r²SCAN relaxation, 128 runs (172 atoms): 123 to 933 s each on 16 vCPUs (AMD EPYC, Intel Xeon).", "HSE06 single point, 4 runs (172 atoms): 501 to 856 s each on 16 vCPUs (AMD EPYC, Intel Xeon)."]}